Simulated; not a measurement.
{"material": "amorphous SiO₂/largely crystalline HfO₂ with an oxide layer of 75% Ce and 25% Nb", "family": "dipole layers between amorphous silica and largely crystalline hafnia", "design": {"dopant": "Nb", "codopant": "Ce", "share": 75}, "added_cations_1e14_per_cm2": {"Ce": 5.44, "Nb": 1.81}, "method": "Learned potentials made this structure. NEP89 quenched the two films, and PET-MAD relaxed them, and then, with every mass set to 25 u, melted the middle of the stack at 5000 K, held it at 3200 K for 4.5 ps, cooled it to 1400 K in 9 ps and then to 100 K, and relaxed it. r²SCAN at 500 eV (PAW, Γ point, dipole correction) then relaxed it for up to 12 steps, towards 0.12 eV/Å. Atoms tagged 0 stayed where the potentials put them, and those tagged 2 moved as one body. The undoped stacks' and crystalline oxides' values were calculated beforehand in the DFT code, with the same PAW files. A threshold shift is the vacuum step of a blank, which is the same stack with a layer of HfO₂, less this stack's.", "check_against_measurements": "This method missed its check: for six elements, differences between mean shifts were 0.32 V off, where 0.25 was allowed and predicting no change gives 0.44. That supports a large change's direction, and not its size. The other quantities are unchecked. No measured shift was compared for Ce. No measured shift was compared for Nb.", "limits": "There is no silicon channel, gate metal or fixed charge, and the layer was put at the interface by hand. The potentials have no explicit long-range electrostatics. PET-MAD's energies favour large dipoles more than r²SCAN's do, so it probably exaggerates differences between layers. The slab's free faces can set its gap. The melt's height is fixed by an assumed volume for each oxide, which the added thickness mostly repeats.", "note": "This is one small glass. Its step scatters from glass to glass by 0.6 to 1.2 V, depending on the layer, so only the mean of many is a prediction. A state's shares are as the DFT code divides it among the atoms, and another division would give other shares.", "zero_of_the_shifts": "The blank only adds HfO₂ to HfO₂, which should shift nothing, yet its vacuum step lies 0.26 ± 0.05 V from that of the stack with no layer, for an unknown cause. So the zero of these shifts is unsure by about that much, and those from the blank were mostly more negative than the measured ones.", "threshold_shift_of_all_cells_V": {"mean": -0.548, "standard_error": 0.058, "cells": 121, "mean_from_the_stack_with_no_layer": -0.285}, "r2SCAN": {"vacuum_step_hafnia_less_silica_eV": -0.502, "slab_gap_eV": 1.735, "highest_filled_state_shares": {"O": 0.95, "Si": 0.0, "Hf": 0.05, "Ce": 0.0, "Nb": 0.0}, "lowest_empty_state_shares": {"O": 0.04, "Si": 0.0, "Hf": 0.0, "Ce": 0.96, "Nb": 0.0}, "threshold_shift_V": -0.295, "largest_force_left_eV_per_angstrom": 0.107, "dopants": {"Ce": {"effective_coordination_number": 5.73, "oxygen_bond_angstrom": 2.249, "share_of_its_oxygens_on_Si": 0.12, "share_of_its_oxygens_on_Hf": 0.58}, "Nb": {"effective_coordination_number": 4.84, "oxygen_bond_angstrom": 1.923, "share_of_its_oxygens_on_Si": 0.0, "share_of_its_oxygens_on_Hf": 0.3}}, "Si_O_Si_bridges": 46, "oxygens_on_one_Si": 4, "O_O_bonds": 0}, "structure_from_the_learned_potentials": {"cell_angstrom": [10.5, 10.5, 30.0], "elements": "O Si O O Si O O O Si O O O Si Si O O Si O O Si Si Si O O O O O O O Si Si O O Si O Si Si O Si O O O O O O O Si O O Si O Si O Si O Si O O O Si O O O Si O O Si Si O O O O O O Hf O O Hf O Hf O Hf O O Hf O O O O O O Hf O O Hf Hf O O Hf O Hf O O O O O O Hf Hf Hf O Hf O Hf Hf O Hf O O O O Hf O O O Hf Hf O O Hf O O O Hf O O Hf O O O Hf O O O O Ce Ce O O O O O O O Ce Nb Ce O O Ce O O O Ce O Nb O O O", "tags": "1110100111100111100000000110110111001101000010001111101001101001000010112221222212112121221121211111221121111122211211221122122112221211122212211111111111111111111111111", "positions_angstrom": [[0.085, 7.351, 12.395], [8.279, 0.361, 11.952], [5.991, 6.174, 9.354], [5.727, 4.44, 7.564], [4.039, 8.513, 11.768], [9.86, 3.636, 6.164], [4.069, 10.345, 7.903], [8.694, 9.669, 10.88], [0.65, 0.794, 12.007], [6.825, 3.734, 9.84], [5.191, 8.907, 12.807], [3.89, 1.062, 5.56], [5.192, 7.603, 6.348], [7.207, 2.15, 9.769], [0.385, 5.634, 10.433], [3.107, 5.908, 9.499], [1.537, 6.393, 9.554], [2.062, 2.992, 5.913], [9.553, 6.292, 6.322], [6.739, 4.906, 8.722], [4.602, 10.347, 6.358], [10.162, 10.208, 6.79], [0.714, 2.523, 8.101], [4.682, 3.587, 5.476], [3.867, 2.398, 7.819], [7.274, 10.369, 13.107], [3.472, 1.56, 10.219], [0.279, 1.008, 5.993], [8.748, 2.097, 9.142], [8.468, 8.524, 9.733], [3.622, 2.554, 6.199], [1.515, 7.898, 10.216], [1.727, 7.936, 15.712], [5.68, 10.374, 13.407], [6.201, 0.14, 6.525], [4.479, 6.776, 9.192], [1.324, 8.21, 11.808], [0.551, 1.428, 10.518], [4.22, 1.172, 8.845], [3.334, 9.858, 11.253], [7.399, 4.626, 5.588], [4.439, 8.884, 5.65], [8.222, 4.952, 8.035], [5.248, 6.187, 5.554], [5.875, 1.374, 9.164], [1.017, 6.368, 8.03], [5.783, 4.693, 5.972], [9.318, 7.638, 8.658], [9.435, 5.034, 12.489], [9.747, 6.263, 11.473], [0.884, 9.705, 12.081], [3.452, 0.904, 11.705], [2.109, 1.373, 12.522], [8.778, 4.847, 6.489], [9.654, 0.938, 12.619], [7.301, 9.563, 7.028], [8.658, 9.953, 6.249], [0.758, 10.272, 18.576], [2.765, 7.729, 12.501], [10.303, 7.266, 7.414], [0.392, 3.084, 13.954], [10.142, 0.188, 8.344], [4.367, 7.405, 7.719], [10.168, 4.508, 13.894], [7.586, 9.566, 8.631], [0.325, 8.695, 6.76], [10.347, 1.604, 9.112], [0.586, 2.57, 6.485], [9.04, 4.625, 15.068], [6.732, 8.081, 6.626], [7.447, 1.542, 11.243], [4.567, 7.804, 10.443], [8.605, 9.553, 22.509], [5.106, 6.83, 22.708], [1.606, 8.304, 24.094], [8.435, 2.73, 18.813], [3.347, 1.909, 24.518], [10.352, 0.468, 22.988], [5.099, 4.301, 22.512], [10.352, 5.717, 22.995], [10.26, 5.439, 20.864], [5.108, 8.304, 24.099], [3.401, 5.407, 20.842], [0.792, 5.649, 14.347], [6.853, 0.466, 22.995], [4.857, 7.949, 18.691], [6.851, 1.906, 24.523], [1.47, 0.356, 15.642], [10.356, 9.6, 24.461], [1.603, 6.83, 22.706], [10.243, 2.698, 17.065], [6.912, 1.443, 19.366], [1.602, 1.58, 22.702], [10.317, 2.904, 20.519], [8.6, 3.053, 24.099], [1.524, 9.285, 20.299], [1.668, 2.266, 18.919], [3.244, 8.106, 20.569], [8.656, 4.047, 16.987], [6.964, 3.002, 16.594], [1.6, 3.052, 24.096], [6.859, 9.6, 24.472], [3.386, 5.982, 17.022], [6.856, 0.207, 20.93], [3.355, 7.16, 24.518], [3.313, 0.164, 20.634], [1.583, 5.242, 19.002], [5.143, 4.059, 20.44], [10.216, 1.534, 18.985], [3.259, 6.556, 19.071], [10.352, 1.905, 24.519], [3.353, 5.717, 22.993], [8.604, 6.83, 22.707], [3.544, 1.461, 18.902], [1.66, 3.858, 20.415], [8.602, 1.583, 22.706], [10.398, 6.589, 19.124], [10.426, 8.127, 20.639], [3.358, 9.602, 24.47], [10.357, 7.158, 24.522], [5.253, 5.344, 14.871], [8.663, 9.296, 20.375], [5.111, 9.551, 22.513], [5.103, 1.579, 22.709], [6.869, 5.438, 20.822], [8.606, 8.304, 24.096], [6.852, 5.716, 22.996], [4.726, 7.829, 15.293], [6.75, 8.148, 16.841], [3.352, 0.466, 22.992], [6.843, 4.348, 24.473], [1.609, 9.551, 22.509], [7.842, 7.207, 14.38], [5.1, 3.054, 24.098], [6.792, 8.267, 20.487], [10.354, 0.22, 20.844], [4.975, 9.24, 20.382], [8.594, 4.303, 22.515], [6.857, 7.156, 24.524], [1.6, 4.301, 22.512], [8.581, 4.059, 20.473], [10.345, 4.348, 24.469], [3.348, 4.351, 24.47], [5.027, 5.264, 18.814], [4.8, 1.021, 12.589], [6.867, 6.79, 18.841], [3.041, 6.202, 15.043], [1.565, 7.826, 18.626], [5.281, 2.661, 18.826], [3.124, 10.042, 17.69], [6.864, 2.892, 20.799], [8.504, 7.142, 10.807], [8.683, 5.199, 18.802], [8.517, 0.212, 18.914], [1.602, 2.533, 15.737], [1.308, 9.458, 16.832], [9.939, 7.197, 15.366], [6.982, 5.57, 16.813], [10.014, 9.026, 16.464], [5.003, 9.474, 16.774], [5.417, 0.071, 14.965], [3.614, 2.156, 16.958], [3.458, 2.87, 20.514], [5.062, 3.85, 16.686], [3.005, 3.984, 15.223], [6.405, 6.806, 15.419], [8.747, 7.844, 18.891], [10.108, 6.109, 17.06], [5.372, 0.117, 18.814]]}, "structure_after_r2SCAN": {"cell_angstrom": [10.5, 10.5, 30.0], "elements": "O Si O O Si O O O Si O O O Si Si O O Si O O Si Si Si O O O O O O O Si Si O O Si O Si Si O Si O O O O O O O Si O O Si O Si O Si O Si O O O Si O O O Si O O Si Si O O O O O O Hf O O Hf O Hf O Hf O O Hf O O O O O O Hf O O Hf Hf O O Hf O Hf O O O O O O Hf Hf Hf O Hf O Hf Hf O Hf O O O O Hf O O O Hf Hf O O Hf O O O Hf O O Hf O O O Hf O O O O Ce Ce O O O O O O O Ce Nb Ce O O Ce O O O Ce O Nb O O O", "tags": "1110100111100111100000000110110111001101000010001111101001101001000010112221222212112121221121211111221121111122211211221122122112221211122212211111111111111111111111111", "positions_angstrom": [[0.027, 7.357, 12.322], [8.245, 0.358, 11.956], [5.985, 6.171, 9.355], [5.727, 4.44, 7.564], [3.994, 8.542, 11.725], [9.86, 3.636, 6.164], [4.069, 10.345, 7.903], [8.659, 9.675, 10.879], [0.612, 0.816, 12.021], [6.82, 3.73, 9.83], [5.168, 8.935, 12.732], [3.89, 1.062, 5.56], [5.192, 7.603, 6.348], [7.208, 2.148, 9.763], [0.368, 5.642, 10.418], [3.101, 5.914, 9.51], [1.531, 6.399, 9.549], [2.062, 2.992, 5.913], [9.553, 6.292, 6.322], [6.739, 4.906, 8.722], [4.602, 10.347, 6.358], [10.162, 10.208, 6.79], [0.714, 2.523, 8.101], [4.682, 3.587, 5.476], [3.867, 2.398, 7.819], [7.233, 10.383, 13.114], [3.457, 1.591, 10.201], [0.279, 1.008, 5.993], [8.741, 2.093, 9.122], [8.449, 8.535, 9.722], [3.622, 2.554, 6.199], [1.474, 7.923, 10.161], [1.308, 8.026, 15.48], [5.631, 10.386, 13.381], [6.201, 0.14, 6.525], [4.479, 6.776, 9.192], [1.262, 8.234, 11.746], [0.517, 1.45, 10.531], [4.22, 1.172, 8.845], [3.296, 9.884, 11.201], [7.399, 4.626, 5.588], [4.439, 8.884, 5.65], [8.222, 4.952, 8.035], [5.248, 6.187, 5.554], [5.872, 1.368, 9.167], [1.017, 6.368, 8.03], [5.783, 4.693, 5.972], [9.318, 7.638, 8.658], [9.247, 5.047, 12.356], [9.678, 6.271, 11.4], [0.849, 9.723, 12.048], [3.42, 0.924, 11.681], [2.083, 1.382, 12.511], [8.778, 4.847, 6.489], [9.619, 0.905, 12.636], [7.301, 9.563, 7.028], [8.658, 9.953, 6.249], [0.323, 10.3, 18.388], [2.705, 7.751, 12.436], [10.303, 7.266, 7.414], [0.153, 3.08, 13.819], [10.142, 0.188, 8.344], [4.367, 7.405, 7.719], [9.865, 4.466, 13.785], [7.586, 9.566, 8.631], [0.325, 8.695, 6.76], [10.347, 1.604, 9.112], [0.586, 2.57, 6.485], [8.667, 4.525, 14.88], [6.732, 8.081, 6.626], [7.449, 1.557, 11.242], [4.548, 7.825, 10.418], [8.103, 9.542, 22.304], [4.603, 6.819, 22.503], [1.104, 8.293, 23.889], [7.948, 2.714, 18.628], [2.845, 1.898, 24.313], [9.85, 0.457, 22.783], [4.596, 4.29, 22.307], [9.85, 5.706, 22.79], [9.78, 5.428, 20.645], [4.605, 8.293, 23.894], [2.905, 5.394, 20.632], [0.43, 5.627, 14.291], [6.351, 0.455, 22.79], [4.398, 7.952, 18.517], [6.349, 1.895, 24.318], [0.962, 0.427, 15.474], [9.853, 9.588, 24.256], [1.101, 6.819, 22.501], [9.746, 2.686, 16.902], [6.415, 1.435, 19.158], [1.1, 1.569, 22.497], [9.838, 2.897, 20.331], [8.097, 3.042, 23.894], [1.042, 9.278, 20.112], [1.183, 2.307, 18.671], [2.768, 8.104, 20.379], [8.157, 4.012, 16.794], [6.483, 2.961, 16.413], [1.098, 3.041, 23.89], [6.356, 9.589, 24.266], [3.002, 6.195, 16.83], [6.326, 0.189, 20.713], [2.853, 7.149, 24.313], [2.818, 0.156, 20.414], [1.114, 5.244, 18.767], [4.646, 4.041, 20.243], [9.73, 1.523, 18.826], [2.773, 6.58, 18.883], [9.85, 1.894, 24.314], [2.851, 5.706, 22.788], [8.102, 6.82, 22.502], [3.046, 1.454, 18.727], [1.17, 3.874, 20.208], [8.1, 1.572, 22.501], [9.916, 6.598, 18.921], [9.945, 8.119, 20.44], [2.855, 9.591, 24.265], [9.854, 7.147, 24.317], [4.828, 5.327, 14.643], [8.173, 9.269, 20.179], [4.608, 9.54, 22.308], [4.601, 1.568, 22.504], [6.374, 5.416, 20.6], [8.104, 8.293, 23.891], [6.35, 5.704, 22.791], [4.338, 7.839, 15.005], [6.297, 8.061, 16.643], [2.85, 0.455, 22.787], [6.341, 4.337, 24.268], [1.107, 9.54, 22.304], [7.436, 7.138, 14.161], [4.597, 3.043, 23.893], [6.314, 8.242, 20.293], [9.866, 0.215, 20.638], [4.517, 9.238, 20.191], [8.092, 4.292, 22.31], [6.355, 7.145, 24.319], [1.098, 4.29, 22.307], [8.09, 4.048, 20.274], [9.843, 4.337, 24.264], [2.846, 4.34, 24.265], [4.531, 5.234, 18.594], [4.775, 1.039, 12.549], [6.388, 6.745, 18.641], [2.622, 6.258, 14.839], [1.086, 7.837, 18.431], [4.775, 2.641, 18.638], [2.652, 10.029, 17.455], [6.37, 2.869, 20.598], [8.441, 7.16, 10.76], [8.212, 5.18, 18.591], [8.034, 0.198, 18.734], [1.172, 2.598, 15.758], [0.844, 9.503, 16.628], [9.499, 7.229, 15.167], [6.532, 5.525, 16.594], [9.545, 9.013, 16.297], [4.545, 9.389, 16.618], [5.281, 0.032, 14.921], [3.142, 2.114, 16.762], [2.95, 2.857, 20.324], [4.596, 3.866, 16.508], [2.612, 4.079, 15.241], [5.977, 6.775, 15.182], [8.263, 7.833, 18.7], [9.636, 6.138, 16.859], [4.882, 0.097, 18.593]]}, "run_times": ["melt and quench of 2 cells with the learned potential PET-MAD, 64 runs (169 atoms): 2,095 to 5,695 s each on 4 vCPUs (AMD EPYC, Intel Xeon).", "r²SCAN relaxation, 127 runs (169 atoms): 546 to 6,864 s each on 16 vCPUs (AMD EPYC, Intel Xeon).", "HSE06 single point, 4 runs (169 atoms): 672 to 1,962 s each on 16 vCPUs (AMD EPYC, Intel Xeon).", "r²SCAN relaxation, with no result as it passed its time limit: 21,604 s on 16 vCPUs (Intel Xeon)."]}